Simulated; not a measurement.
{"formula": "AgHg2AlSe4", "space_group": "I-42m", "property": "dielectric response", "method": {"name": "r²SCAN perturbation theory for the field, and r²SCAN+rVV10 finite displacements for the vibrations, at 0 K", "program": "dft", "known_error": "In our tests against measurements, in r²SCAN, electronic permittivities over 5, in transition metals' compounds, were typically 16% too high (12 crystals)."}, "notes": ["In our tests on crystals that have gaps under 1.5 eV and no Pb or Bi, the electronic permittivity was up to 40% off.", "The indices and the reflectance, at normal incidence, hold well below the gap and above the vibrations, and the polarisability is by Clausius and Mossotti's relation. A single permittivity is a mean over directions, and the single index and the reflectance follow from the mean electronic permittivity. The principal indices are listed lowest first, and the birefringence is their spread.", "Tensors have x along a and y in the plane of a and b, and a Born tensor is that of the atom at its site's listed position, with a row for each direction of the field.", "The listed frequencies are harmonic, at Γ and transverse, with each degenerate set given once. Stability away from Γ wasn't calculated.", "The remaining notes are on the crystal's structure and ground state.", "The ground state's two gaps alone don't show whether spin–orbit coupling has inverted the bands.", "r²SCAN+rVV10 puts Cu's and Ag's filled d levels too high, so such a compound's gap is typically 0.6 to 1.1 eV too narrow, and can close."], "caution": "Some of these results are doubtful; see the notes after them.", "values": {"static_permittivity": null, "electronic_permittivity": 8.96, "ionic_permittivity": null, "refractive_index": 2.99, "principal_refractive_indices": [2.988, 2.996, 2.996], "birefringence": 0.009, "reflectance_below_the_gap": 0.249, "electronic_polarisability_Å3_per_formula_unit": 36.8, "static_permittivity_tensor": null, "electronic_permittivity_tensor": [[8.98, 0, 0], [0, 8.98, 0], [0, 0, 8.93]], "born_charges_e": [{"site": "Ag", "mean": 1.27, "tensor": [[1.34, 0, 0], [0, 1.34, 0], [0, 0, 1.12]]}, {"site": "Hg", "mean": 2.88, "tensor": [[2.93, -0.01, 0], [0.01, 2.93, 0], [0, 0, 2.79]]}, {"site": "Al", "mean": 2.5, "tensor": [[2.36, 0, 0], [0, 2.36, 0], [0, 0, 2.77]]}, {"site": "Se", "mean": -2.38, "tensor": [[-2.39, 0.19, 0.53], [0.19, -2.39, 0.53], [0.56, 0.56, -2.37]]}], "infrared_active_frequencies_cm-1": [13, 46, 54, 112, 119, 156, 163, 168, 333, 349], "permittivity_that_each_adds": null, "other_optical_frequencies_cm-1": [21, 158, 163, 188, 202], "highest_polar_longitudinal_frequency_cm-1": 361}, "structure": {"cell": {"a": 6.065, "c": 11.549}, "sites": [["Ag", "2a", 0, 0, 0], ["Hg", "4d", 0, 0.5, 0.25], ["Al", "2b", 0, 0, 0.5], ["Se", "8i", 0.233, 0.233, 0.3857]], "relaxed_in": "r²SCAN+rVV10", "starting_structure": "a calculated one from the Alexandria database"}, "ground_state": {"method": "r²SCAN+rVV10", "program": "dft", "energy_above_hull_meV_per_atom": 17, "magnetic_order": "none"}, "notes_on_the_results": {"notes": ["The least direct gap is only 0.43 eV in r²SCAN, whose gaps are usually too narrow, so the electronic permittivity and the figures that follow from it may be too large. In our tests r²SCAN's ε∞ was 7% above measurement in GaAs, but 29% in Cu₂O, whose band edge has d states.", "The static permittivity is too unsure to count as a result. A polar vibration, at 13 cm⁻¹, is too near zero to tell whether the crystal would distort, since for such a vibration a real frequency under 20 cm⁻¹ can't be told from an imaginary one. As calculated, the static permittivity would be 23.8 in the plane of a and b and 13.9 along c, with a mean of 20.5. The polar vibrations' mean frequency, weighted by what each adds and taken over inverse squares, is only roughly 19 cm⁻¹.", "The lowest optical vibration's kinetic energy is 37% Hg, 36% Ag and 26% Se, and the highest one's 82% Al and 18% Se.", "Spin–orbit coupling may invert the bands, and these values, which leave it out, could then be far off."]}, "run_times": {"this_property": ["r²SCAN+rVV10 finite-difference Γ-point phonons with their ground state, 2 runs (8 atoms): 76 s (200 k-points) and 5.0 min (800 k-points) on 16 vCPUs (AMD EPYC).", "r²SCAN DFPT permittivity and Born charges with their ground state (8 atoms, 200 k-points, further k-points of its own for the field's response): 31 s on 16 vCPUs (AMD EPYC).", "Together these used 1.8 vCPU-hours."]}}